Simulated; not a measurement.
{"formula": "Zr4AuC3", "space_group": "P6_3/mmc", "property": "electric field gradients and quadrupole couplings", "method": {"name": "r²SCAN", "program": "dft", "known_error": "These runs use the DFT code's usual PAW data, as the ground state did."}, "notes": ["The gradients are for atoms at rest. Vzz is the tensor's principal value of largest size. A coupling is the size of eQVzz/h, for the isotope's tabulated quadrupole moment Q (Stone, IAEA, INDC(NDS)-0833, 2021). A site's number counts its element's sites in the structure's order.", "Spin–orbit coupling is left out, which can move the gradients at and beside Au. In our tests it moved some heavy elements' by next to nothing, and Bi's in Bi₂Se₃ by over half.", "The gradients are those of the magnetic state, whose order, uneven filling of the orbitals or slight distortion can give a site a gradient or an asymmetry that the structure's symmetry forbids. Where it makes a site's atoms differ, the largest is given. An NQR line leaves out the hyperfine field of that order, which would split it."], "caution": "Some of these results are doubtful; see the notes after them.", "structure": {"cell": {"a": 3.357, "c": 24.67}, "sites": [["Zr", "4e", 0, 0, 0.1604], ["Zr", "4f", "1/3", "2/3", 0.0531], ["Au", "2c", "1/3", "2/3", 0.25], ["C", "2a", 0, 0, 0], ["C", "4f", "1/3", "2/3", 0.6124]], "relaxed_in": "r²SCAN", "starting_structure": "a calculated one from the Open Quantum Materials Database"}, "values": {"sites": {"Zr1": {"Vzz_1e21_V_per_m2": 4.43, "asymmetry": 0.0, "isotope": "91Zr", "quadrupole_coupling_size_MHz": 18.8, "highest_NQR_line_MHz": 5.65}, "Zr2": {"Vzz_1e21_V_per_m2": 0.03}, "Au": {"Vzz_1e21_V_per_m2": -20.3, "asymmetry": 0.0, "Vzz_axis": "along c", "isotope": "197Au", "quadrupole_coupling_size_MHz": 269, "highest_NQR_line_MHz": 134}, "C1": {"Vzz_1e21_V_per_m2": 0.53, "asymmetry": 0.0}, "C2": {"Vzz_1e21_V_per_m2": 0.3, "asymmetry": 0.0}}}, "ground_state": {"method": "r²SCAN", "program": "dft", "energy_above_hull_meV_per_atom": 10, "magnetic_order": "ferromagnetic", "kind_of_order_is_decided_in_this_method": false}, "notes_on_the_results": {"notes": ["At Au, a coarser mesh of k-points changes the gradient by 11%.", "By Löwdin's projections in the DFT code, Au's d orbitals hold 9.60 electrons, and dxy + dx²−y² − (dxz + dyz)/2 − dz² is +0.07, with z along the axis of Vzz. These counts move charge from anions to cations, so they compare only between sites with like neighbours, and to about 0.03 electron. A positive imbalance makes Vzz more positive, but uneven p orbitals, which aren't counted, often outweigh it.", "The gradient at Au is less sure than the known error says. Those of linear gold(I) were 11 to 38% too small, and those of square-planar gold(III) up to 1.9 mm/s off, most of all where the measured one is near zero.", "At Zr1, Zr2, C1 and C2, a coarser mesh of k-points may change the gradient by up to a quarter, or by 0.04 × 10²¹ V/m² where it is small.", "At Zr2 the asymmetry comes out as 0.00, and 91Zr's coupling and highest NQR line as 0.126 and 0.038 MHz. Only Vzz is given as a value, and it shows only that the gradient is near zero, since in a metal so small a one may be mostly the k-mesh's noise.", "The remaining notes are on the crystal's structure and ground state.", "DFT often gives a metal weak moments that the real one lacks, so this one's may not be real.", "We don't give the band gap with spin–orbit coupling, which is in doubt."]}, "run_times": {"this_property": ["r²SCAN single point with electric field gradients (16 atoms, 1,083 k-points, spin-polarised): 2.1 min on 4 vCPUs (Intel Xeon).", "r²SCAN single point with electric field gradients on a coarser k-mesh as a check (16 atoms, 450 k-points, spin-polarised): 3.2 min on 4 vCPUs (Intel Xeon).", "r²SCAN single point (16 atoms, 450 k-points, spin-polarised): 36 s on 16 vCPUs (AMD EPYC).", "Together these used 31 vCPU-minutes."]}}